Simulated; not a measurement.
{"formula": "Zr2CoAl3", "space_group": "P6_3/mmc", "property": "orbital make-up of the electronic states", "method": {"name": "r²SCAN, with Löwdin's projections of the states", "program": "our DFT code", "known_error": "In our tests on 61 crystals, our DFT code and VASP agreed within 0.05 eV on a centre and 1 point on a share nine times in ten, but another choice of orbitals often changes a share by 10 to 60% of itself, and typically moves a centre by 0.1 eV, or by 0.3 for an early metal's d and 0.7 for a metal's p."}, "notes": ["Our DFT code projects the states on free atoms' orbitals, made orthogonal by Löwdin's method, and our own script averages over energy, so counts and shares are approximate.", "A shell's centre is the mean energy of the middle 80% of its filled states, over all its element's atoms, and its marks are the means around their 10% and 90% points. Its count includes its share of the bonds, so a formally empty shell has one too.", "Energies are from the Fermi level, and states are counted down to −12 eV, or −17 for Zr 4d and Al 3p. A shell may have gaps between its marks, so its centre is a mean and needn't be a level. Weight in a distant band can pull a mark far out, and the centre too.", "Densities of states are of both spins, and are converged to about 5%, except beside narrow peaks and in dips. Those at the Fermi level are averaged over about 0.1 eV, so beside a steep edge they take in its tail.", "The rest of the states lies in shells that aren't named, such as most elements' outer s, or in no orbital, as between the atoms. Most metals' empty p shells aren't projected on, so their neighbours' counts and shares take in part of that weight.", "The remaining notes are on the crystal's structure and ground state.", "r²SCAN puts the magnetic metals Cr, Fe and Co too low in energy beside many of their compounds, so one that has been made can seem unstable, most of all where that element is among its competing phases.", "r²SCAN can give a metal moments that are too large, or that the real one lacks, and can choose the wrong order."], "caution": "The crystal's structure or ground state is in some doubt; see the notes after the results.", "values": {"filled_shells": {"Zr 4d": {"electrons_per_atom": 3.1, "centre_eV": -1.68, "lower_mark_eV": -4.6, "upper_mark_eV": -0.3}, "Co 3d": {"electrons_per_atom": 7.9, "centre_eV": -1.81, "lower_mark_eV": -3.2, "upper_mark_eV": -0.6}, "Al 3p": {"electrons_per_atom": 2.4, "centre_eV": -3.11, "lower_mark_eV": -6.9, "upper_mark_eV": -0.8}}, "states_at_the_fermi_level_per_eV_per_atom": 0.41, "mean_states_per_eV_per_atom_in_ranges_from_the_fermi_level": {"−1.5 to 0 eV": 0.96, "−0.3 to 0 eV": 0.63, "0 to 0.3 eV": 0.42, "0 to 1.5 eV": 0.52}, "shares_at_the_fermi_level_percent": {"Zr 4d": 56, "Co 3d": 21, "Al 3p": 14, "the rest": 10}, "states_at_the_fermi_level_per_eV_per_atom_of_its_element": {"Zr 4d": 0.7, "Co 3d": 0.51, "Al 3p": 0.11}}, "structure": {"cell": {"a": 5.264, "c": 8.305}, "sites": [["Zr", "4f", "1/3", "2/3", 0.0623], ["Co", "2a", 0, 0, 0], ["Al", "6h", 0.834, 0.668, 0.25]], "relaxed_in": "r²SCAN", "starting_structure": "a calculated one from the Alexandria database"}, "ground_state": {"method": "r²SCAN", "program": "our DFT code", "energy_above_hull_meV_per_atom": 3, "magnetic_order": "ferromagnetic"}, "notes_on_the_results": {"notes": ["Within 1.5 eV of the Fermi level the density of states, per eV and atom and averaged over about 0.1 eV, is highest (1.28) at −1.15 eV. Within 1.5 eV of the Fermi level it is lowest (0.38) at the upper end of that range.", "The remaining notes are on the crystal's structure and ground state.", "Learned potentials relaxed some other structures of this formula and put them higher, and DFT didn't calculate them, so one may still be lower."]}, "run_times": {"this_property": ["Our DFT code, r²SCAN single point with density of states (12 atoms, 320 k-points, 1,800-point k-mesh for the density of states, spin-polarised): 31 s on 16 vCPUs (AMD EPYC)."]}}